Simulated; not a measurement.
{"formula": "Sr2FeScAsO3", "space_group": "P4/nmm", "property": "band gap", "method": {"name": "HSE06, without phonons or spin–orbit coupling", "program": "dft", "known_error": "In our tests on 44 magnetic insulators of 3d metals, HSE06 missed the measured gap, mostly an edge of absorption, by 0.7 eV on average, and was usually too wide."}, "notes": ["Whether the gap is direct is judged in the zone of the magnetic cell, which is twice as large as the crystal's primitive cell and folds its bands.", "HSE06 can hold up moments and open a false gap in a compound that is really a metal, as many with one d electron or a mixed valence are.", "The remaining notes are on the crystal's structure and ground state.", "In square sheets of Fe in tetrahedra, r²SCAN gives moments that are too large, and often a gap. Real crystals with such sheets are mostly metals, with smaller moments or, as in FeSe and LiFeAs, no magnetic order.", "r²SCAN can choose the wrong magnetic order, or give one to a crystal that really has none."], "caution": "The crystal's structure or ground state is in some doubt; see the notes after the results.", "values": {"band_gap_eV": 1.32, "gap_type": "direct", "least_direct_gap_eV": 1.32}, "structure": {"origin_choice": 2, "cell": {"a": 4.063, "c": 15.862}, "sites": [["Sr", "2c", 0.25, 0.25, 0.191], ["Sr", "2c", 0.25, 0.25, 0.4147], ["Fe", "2a", 0.75, 0.25, 0], ["Sc", "2c", 0.25, 0.25, 0.6907], ["As", "2c", 0.25, 0.25, 0.9126], ["O", "2c", 0.25, 0.25, 0.5661], ["O", "4f", 0.75, 0.25, 0.2889]], "relaxed_in": "r²SCAN", "starting_structure": "a calculated one from the Materials Project"}, "ground_state": {"method": "r²SCAN", "program": "dft", "energy_above_hull_meV_per_atom": 0, "band_gap_eV": 0.55, "magnetic_order": "antiferromagnetic"}, "notes_on_the_results": {"notes": ["The remaining notes are on the crystal's structure and ground state.", "In its magnetic order, a distortion strains the crystal by up to 0.5%, which is averaged out in the structure that is given."]}, "run_times": {"this_property": ["HSE06 single point with band energies (32 atoms, 18 k-points, bands at 8 k-points, spin-polarised): 68 s on 32 vCPUs (AMD EPYC)."]}}